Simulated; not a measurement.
{"material": "amorphous B₀.₉Ti₀.₁O₁.₅₅ on 4H-SiC", "family": "amorphous insulators on GaN and silicon carbide", "design": {"channel": "4H-SiC", "host": "B", "guest": "Ti", "share": 0.1, "nitrogen": 0}, "what": "one cell of amorphous B₀.₉Ti₀.₁O₁.₅₅", "formula": "Ti5B46O79", "method": "Quenched from the melt with the learned potential PET-MAD, which also gave the vibrations, and relaxed with its cell in r²SCAN (our DFT code). The gap with vibrations is from one snapshot, so its difference from the gap at rest is noisy. A gap is at Γ. It passes over one filled level for every 20 anions, and up to as many empty ones that are spread over fewer than ten atoms. The optical permittivity is from r²SCAN in VASP.", "check_against_measurements": {"summary": "Barriers for holes were compared with 18 photoemission values from three groups, mostly of simple oxides on GaN. A change of insulator within one group's values was 0.63 eV off, against 1.03 eV for predicting no change, but among the metal oxides alone it was hardly better than predicting no change. Barriers for electrons failed the same check (1.6 eV off, no better than no change), and oxynitrides, the interface's own dipole and the other properties are unchecked.", "properties": {"barrier for holes": {"bar": "missed, with an error in a change of 0.63 eV, where 0.5 was allowed and predicting no change gives 1.03", "least_change_taken_as_resolved": "0.65 eV"}}, "failed": {"barrier for electrons": "an error in a change of 1.63 eV, against a bar of 0.50 and 1.60 for predicting no change"}}, "known_limit": "Against 12 measured cases on GaN and SiC, ten of this method's conduction edges were within about 0.8 eV, as often high as low. MgO's was about 3 eV too low, and that of an oxide of Al and Ti 1.5 eV too high. So a change in the barrier for electrons between insulators was no better than predicting none.", "caveats": ["By our own rule, a cell is partly crystallised if its cations' strongest Bragg peak is over half a perfect crystal's. Glassy ones have 0.15 to 0.4 of it, and some lie between.", "The hybrid's gaps of these glasses can miss those of real films by about 2 eV either way. Silica's is 9.9 eV against a measured 8.9 (Afanas'ev and Stesmans, 2000), and MgO's barriers on GaN are 2.3 eV for holes and 0.1 for electrons, against a measured 1.2 and 2.8 (Supardan and colleagues, 2019)."], "quench_ps": 14.1, "partly_crystallised": false, "density_g_cm3": 1.746, "optical_permittivity_zz": 2.147, "gap_ev": {"r2scan": 4.612, "hse06": 5.962, "dielectric_dependent_pbe0": 9.113, "dielectric_dependent_pbe0_with_vibrations": 8.848}, "cations": {"B": {"anions_around": 2.978, "median_bond_angstrom": 1.366}, "Ti": {"anions_around": 4.6, "median_bond_angstrom": 1.834}}, "largest_force_left_ev_angstrom": 0.037, "structure_from_learned_potential": {"lattice_angstrom": [[12.347, 0.0, 0.0], [0.0, 12.347, 0.0], [0.0, 0.0, 12.347]], "sites_fractional": [["O", 0.5858, 0.8106, 0.3155], ["O", 0.0481, 0.9084, 0.0565], ["B", 0.3658, 0.659, 0.7897], ["O", 0.7532, 0.5127, 0.1488], ["O", 0.6336, 0.2686, 0.8482], ["B", 0.6195, 0.9236, 0.1146], ["O", 0.474, 0.1316, 0.676], ["O", 0.8052, 0.9065, 0.4391], ["O", 0.8791, 0.8846, 0.9659], ["B", 0.323, 0.7466, 0.0454], ["O", 0.6908, 0.4096, 0.7292], ["B", 0.9708, 0.0698, 0.5642], ["O", 0.6447, 0.45, 0.9122], ["B", 0.6631, 0.7421, 0.0311], ["O", 0.3736, 0.2552, 0.7723], ["B", 0.1189, 0.2931, 0.8122], ["O", 0.1279, 0.187, 0.779], ["B", 0.1705, 0.9152, 0.6716], ["B", 0.0903, 0.1006, 0.723], ["O", 0.403, 0.1243, 0.3777], ["B", 0.3273, 0.1059, 0.932], ["B", 0.2105, 0.5976, 0.1093], ["B", 0.0555, 0.4734, 0.1342], ["B", 0.4116, 0.7279, 0.6116], ["O", 0.2681, 0.6835, 0.8361], ["O", 0.2299, 0.7056, 0.0887], ["B", 0.1304, 0.4921, 0.314], ["O", 0.984, 0.7784, 0.849], ["O", 0.1742, 0.9127, 0.5614], ["B", 0.7868, 0.5905, 0.0782], ["B", 0.6658, 0.3033, 0.747], ["O", 0.5264, 0.608, 0.4264], ["O", 0.522, 0.9112, 0.1663], ["O", 0.998, 0.9962, 0.2559], ["O", 0.3931, 0.0766, 0.8455], ["O", 0.0969, 0.663, 0.751], ["O", 0.9084, 0.6218, 0.7656], ["O", 0.7868, 0.9964, 0.7735], ["B", 0.8844, 0.803, 0.8923], ["B", 0.2831, 0.6945, 0.4658], ["B", 0.2971, 0.2739, 0.8499], ["Ti", 0.561, 0.3482, 0.1761], ["O", 0.4719, 0.262, 0.2533], ["Ti", 0.6368, 0.6992, 0.3925], ["O", 0.5053, 0.7775, 0.6449], ["B", 0.6581, 0.198, 0.5611], ["B", 0.6959, 0.5266, 0.2438], ["O", 0.4145, 0.8983, 0.3216], ["O", 0.7948, 0.7469, 0.8606], ["O", 0.8639, 0.5616, 0.0041], ["O", 0.3305, 0.8534, 0.0194], ["O", 0.7164, 0.7519, 0.5067], ["O", 0.9955, 0.1072, 0.665], ["O", 0.9797, 0.4213, 0.0726], ["B", 0.1421, 0.9825, 0.4802], ["B", 0.1868, 0.7253, 0.7708], ["O", 0.3666, 0.6529, 0.6788], ["O", 0.2697, 0.5863, 0.4847], ["O", 0.1063, 0.6002, 0.3239], ["O", 0.6864, 0.2504, 0.2663], ["O", 0.5929, 0.6789, 0.9745], ["O", 0.8662, 0.3897, 0.9221], ["B", 0.2868, 0.9446, 0.063], ["O", 0.0252, 0.3462, 0.8314], ["B", 0.8391, 0.0115, 0.4373], ["B", 0.8985, 0.0435, 0.2488], ["B", 0.4101, 0.1745, 0.2769], ["O", 0.0483, 0.041, 0.4904], ["B", 0.4868, 0.6714, 0.9503], ["Ti", 0.0949, 0.9059, 0.1949], ["O", 0.3501, 0.1188, 0.2015], ["B", 0.2889, 0.4972, 0.422], ["O", 0.6745, 0.2321, 0.6628], ["O", 0.2866, 0.0369, 0.0057], ["O", 0.98, 0.04, 0.9288], ["O", 0.4584, 0.6438, 0.847], ["O", 0.1076, 0.5616, 0.0913], ["O", 0.6065, 0.3085, 0.0375], ["O", 0.2946, 0.2117, 0.9414], ["O", 0.8752, 0.2226, 0.8297], ["Ti", 0.8476, 0.0851, 0.8735], ["O", 0.2871, 0.5282, 0.1467], ["B", 0.7662, 0.0599, 0.0945], ["B", 0.4576, 0.5539, 0.3592], ["B", 0.9959, 0.6865, 0.7867], ["B", 0.5071, 0.8734, 0.2692], ["O", 0.7192, 0.6134, 0.3083], ["O", 0.0774, 0.4346, 0.2353], ["O", 0.6999, 0.2542, 0.4708], ["O", 0.7494, 0.6945, 0.0811], ["O", 0.6798, 0.0113, 0.1428], ["B", 0.9232, 0.3164, 0.8611], ["B", 0.6909, 0.2482, 0.3663], ["O", 0.2048, 0.44, 0.377], ["B", 0.7394, 0.9259, 0.7032], ["O", 0.6301, 0.9103, 0.7054], ["O", 0.8406, 0.065, 0.3405], ["B", 0.5206, 0.0653, 0.6028], ["O", 0.4576, 0.4461, 0.129], ["O", 0.2411, 0.9427, 0.1677], ["O", 0.4104, 0.6814, 0.0302], ["B", 0.7746, 0.8424, 0.5259], ["B", 0.9733, 0.9452, 0.9846], ["O", 0.2143, 0.3459, 0.8324], ["B", 0.3953, 0.523, 0.1747], ["O", 0.2198, 0.7456, 0.3904], ["O", 0.4368, 0.5908, 0.2555], ["B", 0.6283, 0.3413, 0.9351], ["O", 0.4881, 0.9601, 0.5892], ["O", 0.6518, 0.8518, 0.0381], ["Ti", 0.3247, 0.0141, 0.3086], ["O", 0.3603, 0.7544, 0.5175], ["B", 0.4152, 0.1518, 0.7661], ["O", 0.8653, 0.0671, 0.5311], ["O", 0.8621, 0.0728, 0.1488], ["O", 0.1982, 0.9905, 0.3865], ["B", 0.8083, 0.6486, 0.808], ["O", 0.7215, 0.584, 0.7985], ["O", 0.6031, 0.1051, 0.5389], ["B", 0.1369, 0.7062, 0.3281], ["B", 0.9057, 0.4577, 0.0001], ["O", 0.3933, 0.4698, 0.3972], ["O", 0.8033, 0.873, 0.6289], ["O", 0.1501, 0.008, 0.7288], ["B", 0.5422, 0.8807, 0.6441], ["O", 0.6203, 0.4522, 0.2703], ["O", 0.2006, 0.8259, 0.7291], ["O", 0.0813, 0.7787, 0.2658], ["O", 0.7611, 0.0945, 0.99], ["B", 0.6868, 0.4816, 0.8142]]}, "structure_after_r2scan": {"lattice_angstrom": [[12.799, -0.408, -0.32], [-0.408, 12.855, 0.16], [-0.32, 0.16, 11.583]], "sites_fractional": [["O", 0.542, 0.7725, 0.3231], ["O", 0.0561, 0.9458, 0.0531], ["B", 0.3879, 0.7218, 0.812], ["O", 0.7534, 0.5046, 0.1527], ["O", 0.633, 0.2858, 0.8284], ["B", 0.6459, 0.9217, 0.1377], ["O", 0.4499, 0.1812, 0.6644], ["O", 0.7552, 0.8844, 0.4363], ["O", 0.8915, 0.8984, 0.9554], ["B", 0.3306, 0.707, 0.0777], ["O", 0.7043, 0.4217, 0.7062], ["B", 0.9762, 0.0482, 0.5475], ["O", 0.6634, 0.4582, 0.8988], ["B", 0.6882, 0.7363, 0.0823], ["O", 0.3566, 0.2474, 0.8095], ["B", 0.1193, 0.2763, 0.8445], ["O", 0.1154, 0.1986, 0.7649], ["B", 0.1834, 0.9411, 0.6649], ["B", 0.0923, 0.1074, 0.7127], ["O", 0.3666, 0.1227, 0.3776], ["B", 0.3375, 0.0557, 0.9207], ["B", 0.2109, 0.5539, 0.1147], ["B", 0.04, 0.4561, 0.1478], ["B", 0.4216, 0.7763, 0.6076], ["O", 0.2915, 0.7336, 0.8541], ["O", 0.2352, 0.6585, 0.0969], ["B", 0.1055, 0.5076, 0.3375], ["O", 0.0003, 0.8012, 0.8509], ["O", 0.1847, 0.9333, 0.5468], ["B", 0.7969, 0.5803, 0.0822], ["B", 0.671, 0.3198, 0.7249], ["O", 0.5074, 0.5775, 0.4611], ["O", 0.5575, 0.9226, 0.1975], ["O", 0.9762, 0.962, 0.2602], ["O", 0.3977, 0.0696, 0.825], ["O", 0.1196, 0.6951, 0.7746], ["O", 0.9382, 0.6372, 0.7755], ["O", 0.7939, 0.0083, 0.7478], ["B", 0.9017, 0.8148, 0.8896], ["B", 0.2872, 0.7134, 0.4586], ["B", 0.2859, 0.2279, 0.8931], ["Ti", 0.5501, 0.3358, 0.1675], ["O", 0.4708, 0.2512, 0.2652], ["Ti", 0.6061, 0.6679, 0.3973], ["O", 0.5114, 0.8395, 0.6234], ["B", 0.6464, 0.215, 0.5349], ["B", 0.6862, 0.5119, 0.2402], ["O", 0.4232, 0.9065, 0.3251], ["O", 0.82, 0.7457, 0.8609], ["O", 0.8669, 0.5513, 0.0056], ["O", 0.3473, 0.8116, 0.0842], ["O", 0.6928, 0.7224, 0.512], ["O", 0.9956, 0.0905, 0.6541], ["O", 0.9577, 0.4085, 0.0861], ["B", 0.1392, 0.9888, 0.4564], ["B", 0.2059, 0.7632, 0.7856], ["O", 0.3888, 0.7128, 0.6949], ["O", 0.2646, 0.6164, 0.5036], ["O", 0.1032, 0.6122, 0.3103], ["O", 0.6766, 0.2293, 0.2263], ["O", 0.595, 0.6915, 0.0407], ["O", 0.8766, 0.3997, 0.8972], ["B", 0.3049, 0.906, 0.0697], ["O", 0.0393, 0.3371, 0.8633], ["B", 0.8194, 0.9722, 0.4255], ["B", 0.8871, 0.0118, 0.2357], ["B", 0.4118, 0.1618, 0.277], ["O", 0.0537, 0.0436, 0.4712], ["B", 0.4965, 0.6886, 0.9934], ["Ti", 0.0966, 0.9202, 0.2031], ["O", 0.3894, 0.092, 0.1886], ["B", 0.2575, 0.5182, 0.4602], ["O", 0.678, 0.2508, 0.6385], ["O", 0.331, 0.9598, 0.972], ["O", 0.9799, 0.0596, 0.9095], ["O", 0.4779, 0.7161, 0.8795], ["O", 0.1097, 0.5193, 0.0892], ["O", 0.593, 0.3212, 0.0205], ["O", 0.2835, 0.1364, 0.9566], ["O", 0.882, 0.2432, 0.7948], ["Ti", 0.8592, 0.1067, 0.8393], ["O", 0.2808, 0.4871, 0.1591], ["B", 0.7739, 0.0601, 0.0624], ["B", 0.4305, 0.5275, 0.3939], ["B", 0.0189, 0.7098, 0.799], ["B", 0.5082, 0.8654, 0.2814], ["O", 0.6838, 0.6012, 0.3007], ["O", 0.05, 0.4399, 0.2649], ["O", 0.7137, 0.2341, 0.4423], ["O", 0.776, 0.6821, 0.0865], ["O", 0.6808, 0.0154, 0.093], ["B", 0.9329, 0.3248, 0.8505], ["B", 0.6936, 0.229, 0.3319], ["O", 0.1622, 0.4688, 0.4298], ["B", 0.7265, 0.9494, 0.6801], ["O", 0.6308, 0.9871, 0.6486], ["O", 0.8179, 0.0228, 0.3201], ["B", 0.4864, 0.1163, 0.5879], ["O", 0.444, 0.4214, 0.1255], ["O", 0.2469, 0.9402, 0.157], ["O", 0.4143, 0.6501, 0.0576], ["B", 0.7336, 0.8203, 0.5316], ["B", 0.9777, 0.9694, 0.9754], ["O", 0.2106, 0.2967, 0.9073], ["B", 0.3869, 0.4842, 0.1847], ["O", 0.233, 0.7506, 0.3625], ["O", 0.4342, 0.5394, 0.2767], ["B", 0.6291, 0.3549, 0.918], ["O", 0.4575, 0.0115, 0.5879], ["O", 0.6992, 0.8358, 0.1197], ["Ti", 0.3285, 0.0022, 0.2962], ["O", 0.3655, 0.7783, 0.5048], ["B", 0.4032, 0.1644, 0.767], ["O", 0.8767, 0.0116, 0.5191], ["O", 0.8662, 0.0521, 0.1276], ["O", 0.1783, 0.984, 0.3481], ["B", 0.8378, 0.6539, 0.8085], ["O", 0.7562, 0.5854, 0.784], ["O", 0.5581, 0.1554, 0.5103], ["B", 0.1426, 0.7127, 0.3044], ["B", 0.902, 0.4527, 0.9965], ["O", 0.3463, 0.4709, 0.4392], ["O", 0.753, 0.8557, 0.6407], ["O", 0.1633, 0.0321, 0.7167], ["B", 0.5329, 0.9439, 0.618], ["O", 0.6235, 0.4262, 0.2659], ["O", 0.2114, 0.8587, 0.7323], ["O", 0.0883, 0.783, 0.2385], ["O", 0.7798, 0.1148, 0.9604], ["B", 0.7101, 0.4888, 0.7975]]}, "run_times": ["r²SCAN and HSE06 on the channel's crystal in our DFT code (8 atoms): 8 s on 16 vCPUs (Intel Xeon).", "melt, quench and vibrations of the glass with PET-MAD, 6 runs (130 atoms): 2,050 to 2,421 s each on 4 vCPUs (Intel Xeon).", "r²SCAN relaxation of the glass in our DFT code, 6 runs (130 atoms): 234 to 874 s each on 16 vCPUs (AMD EPYC).", "levels of the glass in our DFT code, once with HSE06 and twice with dielectric-dependent PBE0, 6 runs (130 atoms): 256 to 439 s each on 16 vCPUs (AMD EPYC).", "melt and quench of the insulator on the channel with PET-MAD, 10 runs (300 atoms): 1,694 to 3,412 s each on 16 vCPUs (AMD EPYC).", "r²SCAN relaxation of the stack in our DFT code, 10 runs (396 atoms): 283 to 618 s each on 16 vCPUs (Intel Xeon)."]}